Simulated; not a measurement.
{"formula": "Sr2InNbO6", "space_group": "P2_1/c", "property": "relaxed structure and ground state", "method": {"name": "PBEsol", "program": "dft", "in_general": "The crystal is relaxed with density functional theory in a plane-wave PAW code, using PBEsol, a GGA functional, with spin. DFT starts from a learned potential's guess (PET-MAD or PET-OMat) where that lies near the starting structure, and from the starting structure too where the guess goes far. A few collinear magnetic orders are tried wherever a moment survives, and the relaxation keeps the starting symmetry unless such an order lowers it. All this is at 0 K, for perfectly ordered crystals, without zero-point energy, spin–orbit coupling, a Hubbard U or long-range dispersion forces."}, "structure": {"cell": {"a": 5.702, "b": 5.761, "c": 9.9, "beta": 125.26}, "sites": [["Sr", "4e", 0.2419, 0.0349, 0.7493], ["In", "2a", 0, 0, 0], ["Nb", "2d", 0.5, 0, 0.5], ["O", "4e", 0.1865, 0.2033, 0.4624], ["O", "4e", 0.2574, 0.724, 0.4591], ["O", "4e", 0.3352, 0.0194, 0.2608]], "relaxed_in": "PBEsol", "starting_structure": "a measured one from the Crystallography Open Database", "before_relaxation": {"space_group": "P2_1/c", "cell": {"a": 5.735, "b": 5.742, "c": 9.933, "beta": 125.26}, "sites": [["Sr", "4e", 0.2468, 0.0214, 0.7514], ["In", "2a", 0, 0, 0], ["Nb", "2d", 0.5, 0, 0.5], ["O", "4e", 0.1906, 0.2121, 0.4663], ["O", "4e", 0.2542, 0.7243, 0.4663], ["O", "4e", 0.328, 0.0134, 0.2606]]}}, "values": {"volume_Å3_per_atom": 13.28, "density_g_per_cm3": 5.99, "formation_energy_eV_per_atom": -2.699, "band_gap_eV": 3.68, "least_direct_gap_eV": 3.85, "magnetic_order": "none"}, "measured": ["Measured at an unlisted temperature: a = 5.735 Å, b = 5.742 Å, c = 9.933 Å and β = 125.26° (Journal of Solid State Chemistry 179, 551, 2006; COD 1528928). The relaxed volume is 0.6% smaller. In the measured cell, the relaxed fractional coordinates put every atom within 0.09 Å of its measured place."], "notes_on_the_results": {"notes": ["Relaxed Sr₂InNbO₆: space group P2_1/c, 20 atoms in the primitive cell, 13.28 Å³ per atom, 5.99 g/cm³", "Neighbours: Sr has 10 O (8 at 2.49 to 2.86 and 2 at 3.23 to 3.25 Å) [2 more O at 3.42 to 3.43 Å]. In has 6 O (2 at 2.15 and 4 at 2.16 Å) [InO₆ octahedron]. Nb has 6 O (4 at 1.98 and 2 at 1.99 Å) [NbO₆ octahedron]. O1 has 1 Nb at 1.98 Å, 1 In at 2.16 Å (Nb–O–In 156°) and 3 Sr (1 at 2.52, 1 at 2.76 and 1 at 2.84 Å). O2 has 1 Nb at 1.99 Å, 1 In at 2.16 Å (Nb–O–In 155°) and 3 Sr (1 at 2.52, 1 at 2.74 and 1 at 2.86 Å). O3 has 1 Nb at 1.98 Å, 1 In at 2.15 Å (Nb–O–In 155°) and 4 Sr (2 at 2.49 to 2.61 and 2 at 3.23 to 3.25 Å). The shortest Sr–In distance is 3.35 Å, Sr–Nb 3.36 Å and Sr–Sr 3.99 Å.", "Formation energy: −2.699 eV per atom, from fcc Sr (space group Fm-3m), tetragonal In (space group I4/mmm), bcc Nb (space group Im-3m) and O₂ molecules.", "Magnetism: no moments survive from a start with parallel spins.", "Band gap (PBEsol): 3.68 eV, indirect, from a point near k = (0.3, 0.28, −0.36) to Γ. The least direct gap is 3.85 eV, at Γ. Here k is in the reciprocal axes of the conventional cell."]}, "run_times": {"this_calculation": ["PBEsol single point, 2 runs (20 atoms): 10 s (36 k-points, spin-polarised) and 15 s (150 k-points) on 4 vCPUs (AMD EPYC).", "PBEsol relaxation (20 atoms, 36 k-points, 6 steps): 13 s on 4 vCPUs (AMD EPYC).", "PBEsol single point with band energies (20 atoms, 36 k-points, bands at 97 k-points): 8 s on 16 vCPUs (AMD EPYC).", "PBEsol single point with band energies (20 atoms, 36 k-points, bands at 35 k-points): 9 s on 4 vCPUs (AMD EPYC).", "Together these used 5.3 vCPU-minutes."]}}